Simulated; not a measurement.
{"formula": "Yb3OSF5", "space_group": "Pm", "property": "relaxed structure and formation energy", "method": {"name": "r²SCAN", "program": "dft", "known_error": "On oxides and halides in our tests, it missed measured formation enthalpies by 0.07 eV per atom and volumes by 1% on average. Its competing phases and elements may have used any of our builds. Put on one zero, their energies agreed within 0.13 meV per atom in nine of ten, but about one magnetic run in fifty ended in another state."}, "notes": ["DFT took every step of the relaxation. No distortion of lower symmetry was looked for, except any that an order of spins or orbitals brings, so the crystal may be unstable against one.", "The hull is built from a list of measured and predicted phases of these elements, in the same method. Most of those were relaxed by a learned potential and then loosely by DFT, which in a few left the potential's cell as it was.", "A label such as Yb1 counts that element's sites, in the structure's order.", "The formation energy is relative to fcc Yb, O₂ molecules, orthorhombic S₈ and F₂ molecules.", "Our list of phases has no other structure of this formula, so none was compared.", "r²SCAN binds trivalent Yb too weakly, by about 0.6 eV for each Yb atom beyond its usual error, and divalent YbCl₂ by 0.4, in our tests against measurement. It also puts Yb's filled 4f levels too high, which narrows the gap of a compound of divalent Yb or closes it.", "r²SCAN can give a metal moments that are too large, or that the real one lacks, and can choose the wrong order."], "caution": "Some of these results are doubtful; see the notes after them.", "structure": {"cell": {"a": 9.204, "b": 3.617, "c": 9.248, "beta": 119.43}, "sites": [["Yb", "1a", 0, 0, 0], ["Yb", "1a", 0.1679, 0, 0.6846], ["Yb", "1a", 0.4595, 0, 0.1429], ["Yb", "1b", 0.2723, 0.5, 0.3729], ["Yb", "1b", 0.5738, 0.5, 0.8703], ["Yb", "1b", 0.7495, 0.5, 0.558], ["O", "1a", 0.2541, 0, 0.2168], ["O", "1a", 0.4324, 0, 0.8858], ["S", "1a", 0.5402, 0, 0.6044], ["S", "1b", 0.2029, 0.5, 0.9384], ["F", "1a", 0.1455, 0, 0.4311], ["F", "1a", 0.7164, 0, 0.3928], ["F", "1a", 0.7543, 0, 0.9965], ["F", "1a", 0.923, 0, 0.7101], ["F", "1b", 0.0141, 0.5, 0.1542], ["F", "1b", 0.3019, 0.5, 0.6466], ["F", "1b", 0.4934, 0.5, 0.3214], ["F", "1b", 0.6033, 0.5, 0.1245], ["F", "1b", 0.8252, 0.5, 0.8396], ["F", "1b", 0.9932, 0.5, 0.5555]], "relaxed_in": "r²SCAN", "before_relaxation": {"source": "a guess, made by putting other elements into another crystal's structure, and relaxing or resizing it with learned potentials", "space_group": "Pm", "cell": {"a": 9.16, "b": 3.576, "c": 9.218, "beta": 119.52}, "sites": [["Yb", "1a", 0, 0, 0], ["Yb", "1a", 0.1662, 0, 0.6841], ["Yb", "1a", 0.4548, 0, 0.1392], ["Yb", "1b", 0.2715, 0.5, 0.3748], ["Yb", "1b", 0.5751, 0.5, 0.8701], ["Yb", "1b", 0.7476, 0.5, 0.555], ["O", "1a", 0.2536, 0, 0.2195], ["O", "1a", 0.4328, 0, 0.8846], ["S", "1a", 0.5387, 0, 0.6036], ["S", "1b", 0.198, 0.5, 0.935], ["F", "1a", 0.1411, 0, 0.4301], ["F", "1a", 0.7143, 0, 0.3886], ["F", "1a", 0.7555, 0, 0.9988], ["F", "1a", 0.9178, 0, 0.7063], ["F", "1b", 0.0115, 0.5, 0.1554], ["F", "1b", 0.2997, 0.5, 0.6455], ["F", "1b", 0.4909, 0.5, 0.3183], ["F", "1b", 0.6033, 0.5, 0.1248], ["F", "1b", 0.8243, 0.5, 0.8405], ["F", "1b", 0.9898, 0.5, 0.5512]]}}, "values": {"formation_energy_eV_per_atom": -3.676, "energy_above_hull_meV_per_atom": 42, "cohesive_energy_eV_per_atom": 5.3, "band_gap_eV": 0.0, "states_at_fermi_level_per_eV_per_atom": 0.23, "unenhanced_sommerfeld_coefficient_mJ_per_K2_per_mol_of_atoms": 0.55, "density_g_per_cm3": 8.2, "volume_Å3_per_atom": 13.41, "magnetic_order": "ferromagnetic", "kind_of_order_is_decided_in_this_method": false, "net_moment_μB_per_formula_unit": 3.0, "dimensions_of_bonding": 3, "is_polar": true, "nearest_neighbours_Å": {"Yb–O": 2.21, "Yb–F": 2.23, "Yb–S": 2.82}, "neighbours": {"Yb1 and Yb2": "1 O at 2.21 to 2.22 Å, 6 F at 2.25 to 2.41 Å and 2 S at 2.85 Å", "Yb3, Yb4 and Yb5": "2 O at 2.27 to 2.30 Å, 5 F at 2.23 to 2.47 Å and 2 S at 2.83 to 2.96 Å [more S from 3.75 Å]", "Yb6": "7 F at 2.26 to 2.37 Å and 2 S at 2.82 Å", "O1 and O2": "4 Yb at 2.21 to 2.30 Å", "S1": "6 Yb (2 at 2.82, 2 at 2.94 and 2 at 2.96 Å)", "S2": "6 Yb (2 at 2.83 and 4 at 2.85 Å)", "F1, F2, F3 and F10": "3 Yb at 2.25 to 2.36 Å", "F4 and F9": "4 Yb at 2.34 to 2.47 Å", "F5 and F8": "3 Yb at 2.23 to 2.30 Å", "F6 and F7": "4 Yb at 2.30 to 2.41 Å"}, "shortest_distances_of_other_pairs_Å": {"Yb–Yb": 3.6}, "lowest_mixture_of_other_formulas": [{"formula": "Yb3O2F5", "space_group": "Pnma", "share_of_atoms": 0.5, "formation_energy_eV_per_atom": -3.955, "structure_is_by_analogy": true}, {"formula": "Yb3S2F4", "space_group": "I4/mmm", "share_of_atoms": 0.36, "formation_energy_eV_per_atom": -3.459, "structure_is_from": "the Materials Project"}, {"formula": "YbF3", "space_group": "Pnma", "share_of_atoms": 0.12, "formation_energy_eV_per_atom": -4.123, "structure_is_from": "the Materials Project"}, {"formula": "S", "share_of_atoms": 0.02}], "energy_above_that_mixture_meV_per_atom": 42}, "notes_on_the_results": {"notes": ["The states at the Fermi level are averaged over about 0.1 eV. Its bands overlap so little that this average may be what gives it most of them, so they and the Sommerfeld coefficient are only rough.", "Through their 1 O, 2 S and 6 F, Yb1 and Yb2 each share faces with 4 Yb, edges with 6 Yb, and corners with 4 Yb. Through their 2 O, 2 S and 5 F, Yb3 to Yb5 each share faces with 4 Yb, edges with 6 Yb, and corners with 4 Yb. Through its 2 S and 7 F, Yb6 shares faces with 4 Yb, edges with 6 Yb, and corners with 4 Yb.", "Started from a learned potential's guess instead, DFT relaxes the crystal into another form, which isn't clearly lower.", "The relaxed crystal is itself among the listed phases, one built by analogy with a form of Gd₃OSF₅.", "The magnetic order is undecided, since the lowest states are too close to rank with confidence.", "It has no gap, as the valence and conduction bands overlap, by at least 0.07 eV.", "Its bands and formation energy have no values with spin–orbit coupling, since the run with it ended with other moments than the run without, which may or may not be the coupling's doing. Those runs have no gap, with the coupling or without it.", "With an open 4f shell on Yb, the crystal may really have a gap: in our tests r²SCAN left none in NaYbS₂, to which HSE06 gave 2.2 eV."]}, "run_times": {"relaxation_and_ground_state": ["The learned potential PET-MAD, first guess at the structure, which DFT may not use (20 atoms): 16 s on 4 vCPUs (AMD EPYC).", "r²SCAN single point, 2 runs (20 atoms, spin-polarised): 74 s (32 k-points) and 93 s (40 k-points) on 4 vCPUs (Intel Xeon).", "r²SCAN single point, 109 runs: from 19 s (20 atoms, 120 k-points, light settings) to 13 min (80 atoms, 108 k-points, spin-polarised) on 16 vCPUs, summing to 2.6 h.", "r²SCAN relaxation, 3 runs (20 atoms, spin-polarised): from 48 s (72 k-points, 5 steps) to 2.7 min (144 k-points, 8 steps) on 16 vCPUs (Intel Xeon), summing to 4.9 min.", "r²SCAN relaxation (80 atoms, 108 k-points, spin-polarised, 5 steps): 13 min on 32 vCPUs (Intel Xeon).", "r²SCAN single point with band energies, 3 runs (20 atoms, 432 k-points, spin-polarised): from 4.1 min (bands at 5 k-points) to 7.0 min (bands at 251 k-points) on 16 vCPUs (Intel Xeon), summing to 16 min.", "r²SCAN single point with density of states (20 atoms, 64 k-points, 512-point k-mesh for the density of states, spin-polarised): 2.1 min on 16 vCPUs (Intel Xeon).", "r²SCAN+SOC single point with density of states, with its SCF unconverged (20 atoms, 64 k-points, 512-point k-mesh for the density of states): 25 min on 16 vCPUs (Intel Xeon).", "r²SCAN+SOC single point with density of states (20 atoms, 64 k-points, 512-point k-mesh for the density of states): 66 min on 32 vCPUs (Intel Xeon).", "r²SCAN+SOC single point with band energies (20 atoms, 64 k-points, bands at 16 k-points): 2.2 min on 16 vCPUs (Intel Xeon).", "Together these used 97 vCPU-hours."]}}